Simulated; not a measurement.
{"formula": "DyNiSb", "space_group": "F-43m", "property": "relaxed structure and ground state", "method": {"name": "rev-vdW-DF2", "program": "VASP 6.6.1", "in_general": "The crystal is relaxed with density functional theory in VASP, a plane-wave PAW code, using rev-vdW-DF2, a nonlocal van der Waals functional, with spin. DFT starts from a learned potential's guess (PET-MAD or PET-OMat) where that lies near the starting structure, and from the starting structure too where the guess goes far. A few collinear magnetic orders are tried wherever a moment survives, and the relaxation keeps the starting symmetry unless such an order lowers it. All this is at 0 K, for perfectly ordered crystals, without zero-point energy, spin–orbit coupling or a Hubbard U. VASP gives the energies, forces and stresses, and our own optimiser moves the atoms and the cell, with the stress corrected for the finite cutoff.", "caveats": ["Holding 4f in the core can leave false steps in formation energy against La and Lu, which keep it in the valence. We haven't measured them in rev-vdW-DF2. A frozen 4f shell overstates the lanthanides' contraction. In our r²SCAN tests against measured cells, insulators' volumes were typically 2% too large with Pr or Nd and 1 to 2% too small with Dy to Tm, against 0.5% too large with Y, La or Lu.", "Our PAW files hold the 4f electrons of Dy in the core, as those of a trivalent ion, so its 4f moments and levels are left out unless a method treats that shell by name."]}, "notes": ["Dy is calculated as trivalent, with its 4f electrons held in the core, so their moment and levels are left out.", "Holding 4f in the core can leave false steps in formation energy against La and Lu, which keep it in the valence. We haven't measured them in rev-vdW-DF2. A frozen 4f shell overstates the lanthanides' contraction. In our r²SCAN tests against measured cells, insulators' volumes were typically 2% too large with Pr or Nd and 1 to 2% too small with Dy to Tm, against 0.5% too large with Y, La or Lu."], "structure": {"cell": {"a": 6.304}, "sites": [["Dy", "4a", 0, 0, 0], ["Ni", "4c", 0.25, 0.25, 0.25], ["Sb", "4b", 0.5, 0.5, 0.5]], "relaxed_in": "rev-vdW-DF2", "starting_structure": "a measured one from the Crystallography Open Database", "before_relaxation": {"space_group": "F-43m", "cell": {"a": 6.308}, "sites": [["Dy", "4a", 0, 0, 0], ["Ni", "4c", 0.25, 0.25, 0.25], ["Sb", "4b", 0.5, 0.5, 0.5]]}}, "values": {"volume_Å3_per_atom": 20.87, "density_g_per_cm3": 9.09, "formation_energy_eV_per_atom": -0.931, "band_gap_eV": 0.29, "least_direct_gap_eV": 1.2, "magnetic_order_without_4f_moments": "none"}, "measured": ["Measured at an unlisted temperature: a = 6.308 Å (Proc. Rare Earth Res. Conf., 11th 2, 642, 1974; COD 1524279). The relaxed volume is 0.2% smaller."], "notes_on_the_results": {"notes": ["Relaxed DyNiSb: space group F-43m, 3 atoms in the primitive cell, 20.87 Å³ per atom, 9.09 g/cm³", "Neighbours: Dy has 4 Ni at 2.73 Å and 6 Sb at 3.15 Å. Ni has 4 Dy at 2.73 Å and 4 Sb at 2.73 Å. Sb has 4 Ni at 2.73 Å and 6 Dy at 3.15 Å.", "Formation energy: −0.931 eV per atom, from hcp Dy (space group P6_3/mmc), ferromagnetic fcc Ni (space group Fm-3m) and rhombohedral Sb (space group R-3m).", "Magnetism: no moments survive from a start with parallel spins. Dy's 4f moment is left out, since its 4f electrons are held in the core.", "Band gap (rev-vdW-DF2): 0.29 eV, indirect, from Γ to X. The least direct gap is 1.20 eV, at a point near k = (0.17, 0.06, 0). Here k is in the reciprocal axes of the conventional cell."]}, "run_times": {"this_calculation": ["VASP, rev-vdW-DF2 single point, 5 runs (3 atoms): from 16 s (5×5×5 k-mesh, light settings) to 30 s (5×5×5 k-mesh, spin-polarised, light settings) on 16 vCPUs, summing to 1.9 min.", "The learned potential PET-OMat, finite-difference Hessian to precondition DFT's relaxation (3 atoms): 14 s on 4 vCPUs (AMD EPYC).", "VASP, rev-vdW-DF2 relaxation (3 atoms, 5×5×5 k-mesh, 2 steps): 44 s on 16 vCPUs (AMD EPYC).", "VASP, rev-vdW-DF2 single point with band energies (3 atoms, 7×7×7 k-mesh, bands at 99 k-points): 32 s on 16 vCPUs (AMD EPYC).", "Together these used 51 vCPU-minutes."]}}